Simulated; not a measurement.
{"formula": "Cr2MoSiO6", "space_group": "P1", "property": "electric field gradients and quadrupole couplings", "method": {"name": "r²SCAN+U (U = 1 eV on Cr and 2.7 eV on Mo)", "program": "our DFT code", "known_error": "In our tests on 74 crystals, none a known magnet or with a U, 83 quadrupole couplings lay typically 10% from the measured ones, but small ones can be far off, and in four salts with nearly degenerate d orbitals Fe's Mössbauer splittings were mostly 1.6 to 3 times too large."}, "notes": ["The gradients are for atoms at rest. Vzz is the tensor's principal value of largest size. A coupling is the size of eQVzz/h, for the isotope's tabulated quadrupole moment Q (Stone, IAEA, INDC(NDS)-0833, 2021). A site's number counts its element's sites in the structure's order.", "The gradients are those of the magnetic state, whose order, uneven filling of the orbitals or slight distortion can give a site a gradient or an asymmetry that the structure's symmetry forbids. Where it makes a site's atoms differ, the largest is given. An NQR line leaves out the hyperfine field of that order, which would split it.", "The remaining notes are on the crystal's structure and ground state.", "In r²SCAN+U, our DFT code puts Mo₂O₃, of which our lists have no measured sample, 0.2 eV per Mo below a mixture of Mo and MoO₂, with the metal at its fitted energy. VASP, whose U acts on other orbitals, puts it 0.1 eV above. So the energy of a reaction in which trivalent Mo changes its valence is unsure by a few tenths of an eV per Mo, which can bear on the energy above the hull.", "The gap in r²SCAN+U may be too narrow, but a U on Mo or W can also open a gap in a crystal that is really a metal.", "r²SCAN+U can choose the wrong magnetic order, or give one to a crystal that really has none."], "caution": "Some of these results are doubtful; see the notes after them.", "values": {"sites": {"Cr1": {"Vzz_1e21_V_per_m2": -7.98, "asymmetry": 0.09, "isotope": "53Cr", "quadrupole_coupling_size_MHz": 28.9, "highest_NQR_line_MHz": 14.5}, "Cr2": {"Vzz_1e21_V_per_m2": -2.36, "asymmetry": 0.77, "isotope": "53Cr", "quadrupole_coupling_size_MHz": 8.54, "highest_NQR_line_MHz": 4.67}, "Mo": {"Vzz_1e21_V_per_m2": 5.38, "asymmetry": 0.26, "isotope": "95Mo", "quadrupole_coupling_size_MHz": 2.86, "highest_NQR_line_MHz": 0.847}, "Si": {"Vzz_1e21_V_per_m2": 1.9, "asymmetry": 0.02}, "O1": {"Vzz_1e21_V_per_m2": 5.05, "asymmetry": 0.88, "Vzz_axis": "towards a neighbouring Si", "isotope": "17O", "quadrupole_coupling_size_MHz": 3.13, "highest_NQR_line_MHz": 0.843}, "O2": {"Vzz_1e21_V_per_m2": -4.55, "asymmetry": 0.76, "Vzz_axis": "at 83° to its shortest bond (to Si)", "isotope": "17O", "quadrupole_coupling_size_MHz": 2.82, "highest_NQR_line_MHz": 0.775}, "O3": {"Vzz_1e21_V_per_m2": 6.05, "asymmetry": 0.87, "Vzz_axis": "towards a neighbouring Si", "isotope": "17O", "quadrupole_coupling_size_MHz": 3.74, "highest_NQR_line_MHz": 1.01}, "O4": {"Vzz_1e21_V_per_m2": -6.98, "asymmetry": 0.46, "Vzz_axis": "at 84° to its shortest bond (to Si)", "isotope": "17O", "quadrupole_coupling_size_MHz": 4.32, "highest_NQR_line_MHz": 1.25}, "O5": {"Vzz_1e21_V_per_m2": 5.39, "asymmetry": 0.87, "Vzz_axis": "towards a neighbouring Si", "isotope": "17O", "quadrupole_coupling_size_MHz": 3.34, "highest_NQR_line_MHz": 0.902}, "O6": {"Vzz_1e21_V_per_m2": -4.66, "asymmetry": 0.72, "Vzz_axis": "at 77° to its shortest bond (to Si)", "isotope": "17O", "quadrupole_coupling_size_MHz": 2.89, "highest_NQR_line_MHz": 0.8}}}, "structure": {"cell": {"a": 4.957, "b": 4.966, "c": 5.391, "alpha": 64.11, "beta": 89.34, "gamma": 60.05}, "sites": [["Cr", "1a", 0, 0, 0], ["Cr", "1a", 0.492, 0.0294, 0.4666], ["Mo", "1a", 0.304, 0.4153, 0.8899], ["Si", "1a", 0.8036, 0.4056, 0.405], ["O", "1a", 0.0672, 0.2371, 0.2099], ["O", "1a", 0.1672, 0.2411, 0.6547], ["O", "1a", 0.4711, 0.4822, 0.2122], ["O", "1a", 0.5798, 0.5532, 0.6322], ["O", "1a", 0.7133, 0.853, 0.2055], ["O", "1a", 0.8853, 0.9466, 0.6627]], "relaxed_in": "r²SCAN+U (U = 1 eV on Cr and 2.7 eV on Mo)", "starting_structure": "a calculated one from the Alexandria database"}, "ground_state": {"method": "r²SCAN+U", "program": "our DFT code", "energy_above_hull_meV_per_atom": 175, "magnetic_order": "ferrimagnetic"}, "notes_on_the_results": {"notes": ["By Löwdin's projections, O3's p orbital along the axis of Vzz holds 1.61 electrons, and the two across it 1.76 each on average; O4's p orbital along the axis of Vzz holds 1.81 electrons, and the two across it 1.64 each on average; O5's p orbital along the axis of Vzz holds 1.62 electrons, and the two across it 1.74 each on average. These counts move charge from anions to cations, so they compare only between sites with like neighbours, and to about 0.03 electron. In our tests an imbalance of under 0.2 electron followed the gradient poorly.", "Where the asymmetry is near 1, Vzz's sign and axis say little.", "The remaining notes are on the crystal's structure and ground state.", "The lowest calculated mixture of competing phases rests on the fitted energy of Mo, with which that metal's compounds are usually off by 0.1 eV for each of its atoms, and seldom by over 0.3. Alloys and other metal-rich compounds of Mo are left out in r²SCAN+U, and one of them might lower the mixture.", "The electrons with a U may settle in several states, and this is the lowest that a search found in this cell."]}, "run_times": {"this_property": ["Our DFT code, r²SCAN+U single point with electric field gradients (10 atoms, 432 k-points, spin-polarised): 44 s on 16 vCPUs (AMD EPYC).", "Our DFT code, r²SCAN+U single point (10 atoms, 432 k-points, spin-polarised): 56 s on 16 vCPUs (AMD EPYC).", "Together these used 27 vCPU-minutes."]}}